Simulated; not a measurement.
{"formula": "Ga2TeSe4", "space_group": "I4/m", "property": "Seebeck coefficient against doping and temperature", "of": {"carriers": "electrons"}, "method": {"name": "Boltzmann equation at a constant relaxation time, on HSE06's bands with spin–orbit coupling, as our own script fitted them to its levels and r²SCAN's", "program": "The DFT code and BoltzTraP2 26.3.1", "known_error": "In our only tests with gaps over 1 eV in r²SCAN, on three oxides and TiCoSb, whose gaps reach 2.2 eV, it fell short of all 14 measured coefficients, typically by a third."}, "notes": ["BoltzTraP2 interpolated the bands from 418 k-points that symmetry leaves distinct, and misses further points near the edges by about 1 meV.", "Each mass is that of one parabolic band with as many electrons and the same conductivity or Seebeck coefficient.", "The values without an axis are for grains of all orientations side by side.", "While one sign of carrier conducts, the coefficient depends on how the relaxation time changes with energy, and not on its length. The second set of values has scattering in proportion to the density of states, which in doped crystals missed measurements by more, nearly always falling short, and sometimes had the wrong sign.", "Doping only moves the Fermi level in the static crystal's bands, which is crude at 10²¹ per cm³. Phonon drag and polarons are left out, and whether the crystal can be so doped or so heated isn't calculated.", "The remaining notes are on the crystal's structure and ground state.", "The gap in r²SCAN+rVV10 is typically 20 to 30% too narrow, by our tests."], "values": {"net_doping_per_cm3": [1e+18, 1e+19, 1e+20, 1e+21], "seebeck_coefficient_microvolt_per_K": {"300 K": [-481, -289, -134, -53], "600 K": [-614, -417, -234, -98], "900 K": [-688, -490, -298, -133]}, "seebeck_coefficient_with_scattering_by_density_of_states_microvolt_per_K": {"300 K": [-391, -201, -58, -16], "600 K": [-509, -313, -134, -25], "900 K": [-584, -387, -197, -50]}, "seebeck_coefficient_by_axis_microvolt_per_K": {"a": {"300 K": [-482, -290, -135, -54], "600 K": [-615, -419, -236, -100], "900 K": [-691, -493, -301, -136]}, "c": {"300 K": [-480, -288, -133, -50], "600 K": [-608, -412, -228, -90], "900 K": [-679, -482, -289, -123]}}, "conductivity_over_relaxation_time_1e18_per_ohm_m_s": {"300 K": [0.087, 0.85, 7.2, 46], "600 K": [0.064, 0.63, 5.9, 42], "900 K": [0.049, 0.48, 4.6, 36]}, "conductivity_over_relaxation_time_by_axis_1e18_per_ohm_m_s": {"a": {"300 K": [0.099, 0.97, 8.2, 54], "600 K": [0.073, 0.72, 6.7, 49], "900 K": [0.056, 0.56, 5.4, 42]}, "c": {"300 K": [0.064, 0.63, 5.3, 32], "600 K": [0.046, 0.45, 4.2, 28], "900 K": [0.034, 0.34, 3.2, 24]}}, "fermi_level_above_the_conduction_band_bottom_eV": {"300 K": [-0.08, -0.01, 0.07, 0.23], "600 K": [-0.23, -0.11, 0.02, 0.21], "900 K": [-0.42, -0.24, -0.05, 0.17]}, "conductivity_mass_in_electron_masses": {"300 K": [0.32, 0.33, 0.39, 0.61], "600 K": [0.44, 0.45, 0.48, 0.68], "900 K": [0.58, 0.58, 0.61, 0.79]}, "seebeck_mass_in_electron_masses": {"300 K": [0.91, 0.94, 1.1, 1.8], "600 K": [1.3, 1.3, 1.4, 1.8], "900 K": [1.5, 1.5, 1.6, 1.7]}, "highest_power_factor_over_relaxation_time_1e10_W_per_m_K2_s": {"300 K": 15, "600 K": 43, "900 K": 65}, "doping_at_that_power_factor_per_cm3": {"300 K": 5e+20, "600 K": 5e+20, "900 K": 7e+20}, "seebeck_coefficient_at_that_power_factor_microvolt_per_K": {"300 K": -75, "600 K": -132, "900 K": -160}, "with_a_coefficient_of_at_least_100_microvolt_per_K": {"highest_power_factor_over_relaxation_time_1e10_W_per_m_K2_s": {"300 K": 14}, "doping_at_that_power_factor_per_cm3": {"300 K": 2e+20}, "seebeck_coefficient_at_that_power_factor_microvolt_per_K": {"300 K": -101}}, "gap_of_these_bands_eV": 2.21}, "structure": {"cell": {"a": 7.509, "c": 6.402}, "sites": [["Ga", "4d", 0, 0.5, 0.25], ["Te", "2a", 0, 0, 0], ["Se", "8h", 0.1769, 0.3329, 0]], "relaxed_in": "r²SCAN+rVV10", "starting_structure": "a calculated one, made by putting other elements into a structure from the Materials Project or the Crystallography Open Database and relaxing it with the learned potential PET-OMat"}, "ground_state": {"method": "r²SCAN+rVV10", "program": "dft", "energy_above_hull_meV_per_atom": 0, "magnetic_order": "none"}, "notes_on_the_results": {"notes": ["The bands are r²SCAN's, corrected by a fit to HSE06's own levels at 48 k-points. Near the edges the fit misses a point that is left out of it by about 7 meV, on average.", "The bands have a gap of 2.21 eV, against a gap of 1.76 eV in r²SCAN with spin–orbit coupling.", "Within 0.3 eV of their bottom, the conduction bands have minima at a point near k = (0.28, 0.17, 0) (4 valleys), at the zone-boundary point k = (1, 0, 0) (one valley, 0.03 eV higher) and at a point near k = (0.5, 0.5, 0.25) (4 valleys, 0.23 eV higher). Here k is in the reciprocal axes of the conventional cell. Near the valence band's top the fit misses one of HSE06's own levels by 34 meV. Valleys with a barrier of under 15 meV between them count as one.", "The highest power factor is sought among the dopings of 10¹⁷ to 10²¹ per cm³ that give the coefficient the carriers' own sign, and leave the Fermi level within 0.5 eV of the gap. At 300 K its coefficient is under 100 μV/K in size, so the carriers' own conduction of heat would leave a poor thermoelectric."]}, "run_times": {"this_property": ["r²SCAN single point, 2 runs (7 atoms): 6 s (45 k-points) and 11 s (6×6×6 k-mesh) on 4 vCPUs (AMD EPYC).", "r²SCAN single point with band energies, 3 runs (7 atoms, 45 k-points): from 6 s to 9 s (both of those: bands at 45 k-points) on 4 vCPUs (AMD EPYC), summing to 24 s.", "r²SCAN+SOC single point with band energies, 6 runs (7 atoms, 45 k-points): from 8 s (bands at 29 k-points) to 44 s (bands at 84 k-points) on 16 vCPUs, summing to 2.2 min.", "r²SCAN+SOC single point with band energies, 4 runs (7 atoms, 45 k-points): from 10 s (bands at 11 k-points) to 19 s (bands at 14 k-points) on 4 vCPUs, summing to 60 s.", "Gaussian-process model of a hybrid's correction to the bands, 4 runs: 2 s each on 4 vCPUs (AMD EPYC), summing to 8 s.", "HSE06+SOC single point with band energies, 3 runs (7 atoms, 3×3×3 k-mesh, light settings): from 48 s (bands at 12 k-points) to 60 s (bands at 18 k-points) on 16 vCPUs (AMD EPYC), summing to 2.6 min.", "BoltzTraP2, band interpolation and Boltzmann transport (7 atoms, 7 bands, 418 irreducible k-points): 16 s on 4 vCPUs (AMD EPYC).", "BoltzTraP2, band interpolation and search for valleys (7 atoms, 7 bands, 418 irreducible k-points): 13 s on 4 vCPUs (AMD EPYC).", "Together these used 86 vCPU-minutes."]}}